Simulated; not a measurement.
{"formula": "Zn3Mn2Ta4O16", "space_group": "P1", "property": "effective masses", "method": {"name": "r²SCAN+U without spin–orbit coupling or phonons, as the bare bands' conductivity masses, averaged over each edge's carriers at 300 K", "program": "The DFT code and BoltzTraP2 26.3.1"}, "notes": ["A carrier's mass is the harmonic mean over directions.", "The distance to the next band is the least at one k-point, among the states within 0.1 eV of the edge.", "A density-of-states mass is that of one band with both spins which would hold as many carriers.", "The moments are held in their order, which a real crystal may have lost at 300 K. Another order, even of nearly the same energy, can halve or double a heavy mass.", "Values are capped at 50 mₑ. A heavier mass is only rough, and the interpolation's noise can make it far too light.", "These masses can depend strongly on the U, and with the same U two codes differed by a quarter in one of our tests. Real carriers in such a crystal may hop as small polarons, which are left out.", "Coordinates of k are in the reciprocal axes of the conventional cell.", "The remaining notes are on the crystal's structure and ground state.", "In our tests on oxides, the gap in r²SCAN with a U missed measured ones by 0.5 eV on average, and was about as often too wide as too narrow.", "r²SCAN+U can choose the wrong magnetic order, or give one to a crystal that really has none."], "caution": "Some of these results are doubtful; see the notes after them.", "values": {"electron_mass_mₑ": 12, "electron_masses_by_direction_mₑ": {"normal to the bc plane": 4.4, "at 5° from b": "over 50", "at 5° from the normal to the ab plane": "over 50"}, "electron_density_of_states_mass_mₑ": 6.7, "effective_density_of_conduction_states_at_300_K_per_cm3": 4.4e+20, "conduction_bottom_at": "Γ", "distance_to_the_next_conduction_band_of_its_spin_eV": 1.89, "distance_to_the_conduction_bottom_of_the_other_spin_eV": 0.15, "hole_mass_mₑ": 13, "hole_masses_by_direction_mₑ": {"at 7° from b": 5.8, "at 6° from [10−1]": 22, "at 26° from the normal to the bc plane": "over 50"}, "hole_density_of_states_mass_mₑ": 7.4, "effective_density_of_valence_states_at_300_K_per_cm3": 5e+20, "valence_top_at": "zone-boundary point k = (0.5, 0, 0)", "distance_to_the_next_valence_band_of_its_spin_eV": 0.33, "distance_to_the_valence_top_of_the_other_spin_eV": 0.06}, "structure": {"cell": {"a": 5.135, "b": 5.849, "c": 9.934, "alpha": 75.11, "beta": 89.55, "gamma": 87.63}, "sites": [["Zn", "1a", 0, 0, 0], ["Zn", "1a", 0.0468, 0.4444, 0.1183], ["Zn", "1a", 0.533, 0.1056, 0.1268], ["Mn", "1a", 0.0166, 0.2136, 0.5681], ["Mn", "1a", 0.5069, 0.9152, 0.5715], ["Ta", "1a", 0.0221, 0.8408, 0.3387], ["Ta", "1a", 0.5081, 0.2884, 0.8047], ["Ta", "1a", 0.5277, 0.5176, 0.3281], ["Ta", "1a", 0.9879, 0.6087, 0.8028], ["O", "1a", 0.1046, 0.717, 0.9543], ["O", "1a", 0.184, 0.2836, 0.9191], ["O", "1a", 0.1846, 0.0058, 0.4604], ["O", "1a", 0.2023, 0.5327, 0.4342], ["O", "1a", 0.3193, 0.599, 0.7025], ["O", "1a", 0.3373, 0.8338, 0.2211], ["O", "1a", 0.339, 0.1221, 0.6753], ["O", "1a", 0.3972, 0.3601, 0.2027], ["O", "1a", 0.6274, 0.0283, 0.9502], ["O", "1a", 0.6835, 0.4853, 0.9075], ["O", "1a", 0.6868, 0.7713, 0.4363], ["O", "1a", 0.7097, 0.2631, 0.4541], ["O", "1a", 0.8182, 0.876, 0.6799], ["O", "1a", 0.8415, 0.3635, 0.6955], ["O", "1a", 0.8445, 0.6372, 0.2244], ["O", "1a", 0.9106, 0.1128, 0.1823]], "relaxed_in": "r²SCAN+U (U = 1.7 eV on Mn)", "starting_structure": "a calculated one from the Materials Project"}, "ground_state": {"method": "r²SCAN+U", "program": "dft", "energy_above_hull_meV_per_atom": 53, "magnetic_order": "ferrimagnetic"}, "notes_on_the_results": {"notes": ["Electrons, whose edge lies at Γ: 4.37 mₑ normal to the bc plane, 53 at 5° from b and 190 at 5° from the normal to the ab plane, with a harmonic mean of 11.9. Their density-of-states mass, that of one band with both spins which would hold as many carriers as all their valleys do, is 6.71 mₑ. At the edge's own wavevector, the next band of its spin lies 2.01 eV higher. Among the states within 0.1 eV of the edge, that vertical distance falls to about 1.89 eV. The other spin's edge lies about 0.15 eV higher.", "Holes, whose edge lies at the zone-boundary point k = (0.5, 0, 0): 5.83 mₑ at 7° from b, 21.9 at 6° from [10−1] and 82 at 26° from the normal to the bc plane, with a harmonic mean of 13.1. Their density-of-states mass, that of one band with both spins which would hold as many carriers as all their valleys do, is 7.38 mₑ. At the edge's own wavevector, the next band of its spin lies 0.50 eV lower. Among the states within 0.1 eV of the edge, that vertical distance falls to about 0.33 eV. The other spin's edge lies about 0.06 eV lower.", "HSE06 puts the valence top at zone-boundary point k = (0, 0, 0.5), so the holes' masses may differ from these.", "The gap of these bands, 1.73 eV, is well under HSE06's, 3.15, but HSE06 can overstate the gaps of such compounds, so either may be the nearer.", "The remaining notes are on the crystal's structure and ground state.", "Its opposed Mn moments are equal, as in an antiferromagnet, and it counts as ferrimagnetic only because no symmetry relates their sites."], "on_the_method": {"known_error": "We have no test on magnets or on bands as narrow as its electrons' and holes', whose masses depend strongly on the functional and the U, and whose real carriers often hop as small polarons."}}, "run_times": {"this_property": ["r²SCAN+U single point with band energies, 4 runs (25 atoms, 160 k-points, spin-polarised): from 84 s (bands at 98 k-points) to 3.3 min (bands at 320 k-points) on 16 vCPUs (AMD EPYC), summing to 10 min.", "BoltzTraP2, band interpolation and Boltzmann transport (25 atoms, 6 bands, 365 irreducible k-points): 4 s on 4 vCPUs (Intel Xeon).", "Together these used 2.7 vCPU-hours."]}}